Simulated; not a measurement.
{"formula": "Nd3Ir", "space_group": "Pnma", "property": "Mössbauer parameters", "of": {"nucleus": "193Ir"}, "method": {"name": "r²SCAN", "program": "our DFT code", "known_error": "These runs use our DFT code's usual PAW data, as the ground state did."}, "notes": ["The hyperfine field rests on the calculated magnetic order, leaves out its orbital and dipolar parts, which can be as large, and isn't given as a value. It has hardly been tested at this nucleus, and may be several times off.", "Spin–orbit coupling is left out, which can move the gradients at and beside Ir. In our tests it moved some heavy elements' by next to nothing, and Bi's in Bi₂Se₃ by over half.", "The gradients are those of the magnetic state, whose order, uneven filling of the orbitals or slight distortion can give a site a gradient or an asymmetry that the structure's symmetry forbids.", "The remaining notes are on the crystal's structure and ground state.", "Nd is calculated as trivalent, with its 4f electrons held in the core, so their moment and levels are left out. Its PAW file is pslibrary's, regenerated with an added f projector that was set by agreement with VASP.", "The ground state's values with spin–orbit coupling are our DFT code's without it, plus the changes that VASP finds in r²SCAN, since our DFT code can't add it with our PAW files that hold 4f electrons in the core."], "caution": "The crystal's structure or ground state is in some doubt; see the notes after the results.", "values": {"sites": {"Ir": {"isomer_shift_mm_per_s": 2.64, "quadrupole_splitting_mm_per_s": 3.4, "Vzz_1e21_V_per_m2": 20.9, "asymmetry": 0.59, "Vzz_axis": "along a", "contact_hyperfine_field_T": null}}}, "structure": {"cell": {"a": 7.347, "b": 9.898, "c": 6.578}, "sites": [["Nd", "4c", 0.0389, 0.25, 0.1435], ["Nd", "8d", 0.1706, 0.0665, 0.6757], ["Ir", "4c", 0.3804, 0.25, 0.9414]], "relaxed_in": "r²SCAN", "starting_structure": "a calculated one from the Materials Project"}, "ground_state": {"method": "r²SCAN", "program": "our DFT code", "energy_above_hull_meV_per_atom": 1, "magnetic_order_without_4f_moments": "ferromagnetic", "kind_of_order_is_decided_in_this_method": false}, "notes_on_the_results": {"notes": ["The parameters are for atoms at rest. Velocities are for the γ ray of 73 keV. The splitting has the sign of eQVzz, for the ground level's tabulated quadrupole moment Q of +751 mb (Stone, IAEA, INDC(NDS)-0833, 2021).", "At Ir the calculation gives a contact hyperfine field of +13.0 T, counted as positive along the crystal's net spin moment.", "By Löwdin's projections in our DFT code, Ir's d orbitals hold 8.12 electrons, and dxy + dx²−y² − (dxz + dyz)/2 − dz² is +0.02, with z along the axis of Vzz. These counts move charge from anions to cations, so they compare only between sites with like neighbours, and to about 0.03 electron. A positive imbalance makes Vzz more positive, but uneven p orbitals, which aren't counted, often outweigh it.", "The isomer shift is against Ir metal, from the density at the nucleus by a straight line that is fitted to the measured shifts of 7 sites. So few sites make the known error itself unsure, and five of them are complex ions, which we calculated in salts of our own choice. Any hyperfine field from the 4f moments of Nd is left out.", "The remaining notes are on the crystal's structure and ground state.", "The magnetic order is undecided, since the lowest states are too close to rank with confidence. DFT often gives a metal weak moments, outside its 4f shells, that the real one lacks, so this one's may not be real. In the real crystal, ordered 4f spins can induce such weak moments, and set their order."]}, "run_times": {"this_property": ["Our DFT code, r²SCAN single point with electric field gradients (16 atoms, 420 k-points, spin-polarised): 8.1 min on 16 vCPUs (Intel Xeon).", "Our DFT code, r²SCAN single point with electric field gradients on a coarser k-mesh as a check (16 atoms, 200 k-points, spin-polarised): 3.4 min on 16 vCPUs (Intel Xeon).", "Our DFT code, r²SCAN single point, 2 runs (16 atoms, 200 k-points, spin-polarised): 98 s to 1.7 min each on 16 vCPUs (AMD EPYC).", "Together these used 3.9 vCPU-hours."]}}